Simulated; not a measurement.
{"formula": "Cu7PS6", "space_group": "P2_13", "property": "Bader charges", "method": {"name": "r²SCAN, with Bader's analysis of the density", "program": "our DFT code", "known_error": "In our tests on over 100 crystals, our DFT code's and VASP's mean charges of an element differed by 0.01 e in the median, and by about 0.3 e at most, in perchlorates, where our DFT code's match a calculation with all the electrons."}, "notes": ["Sites are numbered by element in the order of the structure's list, and are given only where an element's atoms differ by 0.05 e or more.", "A Bader charge is not an oxidation state: in a salt it's usually smaller, and in an alloy it also counts how the atoms share the space.", "Our own script averages the atoms' charges, and gives any maximum of the density on a bond between two like atoms of a non-metal or metalloid to those atoms.", "The remaining notes are on the crystal's structure and ground state.", "r²SCAN puts Cu's and Ag's filled d levels too high, so such a compound's gap is typically 0.6 to 1.1 eV too narrow, and can close."], "values": {"mean_charges_e": {"Cu": 0.48, "P": 1.4, "S": -0.8}, "charges_of_unlike_sites_e": {"Cu1": 0.44, "Cu2": 0.49, "Cu3": 0.49, "S1": -0.91, "S2": -0.76, "S3": -0.85, "S4": -0.76}, "mean_basin_volumes_Å3": {"Cu": 13.1, "P": 10.1, "S": 20.1}}, "structure": {"cell": {"a": 9.614}, "sites": [["Cu", "4a", 0.1095, 0.1095, 0.1095], ["Cu", "12b", 0.0133, 0.3446, 0.3238], ["Cu", "12b", 0.0251, 0.7663, 0.7464], ["P", "4a", 0.4948, 0.4948, 0.4948], ["S", "4a", 0.2402, 0.2402, 0.2402], ["S", "4a", 0.6192, 0.6192, 0.6192], ["S", "4a", 0.9811, 0.9811, 0.9811], ["S", "12b", 0.1198, 0.6377, 0.1175]], "relaxed_in": "r²SCAN", "starting_structure": "a calculated one from the Materials Project"}, "ground_state": {"method": "r²SCAN", "program": "our DFT code", "energy_above_hull_meV_per_atom": 46, "magnetic_order": "none"}, "run_times": {"this_property": ["Our DFT code, r²SCAN single point with Bader charges (56 atoms, 54 k-points): 72 s on 16 vCPUs (AMD EPYC)."]}}